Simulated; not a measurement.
{"series": "Si3H8* → SiH3SiH2* + SiH3* on NiSi₂(111)", "what_changes": "the layer that covers the face", "about": "These values are gathered from the members' own records, and the series may have further members that aren't given here. A pair of members is compared in the methods that have both. The methods disagree on it if two put it in opposite orders, each by more than any stated margin, and it's otherwise too close to tell if one is within that margin. Signs are counted likewise. A percentage is null where the mean size is within the margin. Agreement between methods doesn't show that they're right.", "quantities": [{"quantity": "the top above the free molecule, in eV", "methods_and_checks": ["Plane-wave PAW DFT. rev-vdW-DF2 made the structures and vibrations, from starts that learned potentials proposed, and r²SCAN+rVV10, optB88-vdW and RPBE are single points on those structures. optB88-vdW is close kin to rev-vdW-DF2, so their agreement shows little. RPBE has no dispersion, so it binds large fragments too weakly, to the slab and to each other. A star marks what is adsorbed. Energies are electronic, with no zero-point energy unless they say so. PET-MAD ran with D3 dispersion. A covered cell keeps its whole layer, and no barrier to getting through that is counted. Against 15 barriers of small molecules on Ru, Rh, Ir and NiAl, derived from measurements (three are those of functionals that match molecular beams, one of them RPBE), the mean absolute error was 0.41 eV (46% of the mean size) in rev-vdW-DF2, 0.50 (55%) in r²SCAN+rVV10, 0.35 (39%) in optB88-vdW and 0.16 (18%) in RPBE. On average rev-vdW-DF2 put the 7 from the gas 0.56 eV (77%) too low, the 5 splittings on the surface 0.29 eV (31%) too low and the 3 recombinations 0.28 eV (22%) too high. In rev-vdW-DF2, 29 differences between them of over 0.2 eV (0.87 on average) were 58% off, and 86% had the right sign. So rev-vdW-DF2 missed our pass mark (0.2 eV and 25%, with differences under 50% off and 85% right in sign). RPBE met it. Trends between faces are barely tested. No measured case had a halogen, a precursor or a large ligand, or was on Mo or a silicide. That check is of clean faces. Among spectators only two values were checked, water's binding among O on Ru and CO's barrier to burning among O on Rh (with 0.44 of a layer, against the measured 0.5), and the mean absolute error was 0.18 eV (20% of the mean size) in rev-vdW-DF2, 0.33 (37%) in r²SCAN+rVV10, 0.18 (21%) in optB88-vdW and 0.27 (30%) in RPBE. These are too few for a pass."], "members": [{"member": "none", "rev-vdW-DF2": 0.3, "r²SCAN+rVV10": 0.36, "optB88-vdW": 0.3, "RPBE": 1.35}, {"member": "PF3*, 2 in the cell, or 1.7 a nm²", "note": "On the lowest proposed path DFT couldn't converge this step's saddle, so the barrier is only an estimate, which may be too high or too low. Its own record lists doubts.", "r²SCAN+rVV10": 0.25, "optB88-vdW": 0.17, "RPBE": 1.35}, {"member": "CH2CHCH2*, 6 in the cell, or 5.2 a nm²", "note": "On the lowest proposed path DFT found no saddle, and its products relaxed straight back to the reactants. The path may rise further, so the barrier is a lower bound for it. Its own record lists doubts. ", "r²SCAN+rVV10": 2.4, "optB88-vdW": 2.29, "RPBE": 3.42}, {"member": "CO*, 9 in the cell, or 7.8 a nm²", "note": "On the lowest proposed path DFT couldn't converge this step's saddle, so the barrier is only an estimate, which may be too high or too low. Its own record lists doubts. ", "r²SCAN+rVV10": 1.08, "optB88-vdW": 0.88, "RPBE": 2.93}, {"member": "Cl*, 10 in the cell, or 8.7 a nm²", "note": "On the lowest proposed path DFT found no saddle, and its products relaxed straight back to the reactants. The path may rise further, so the barrier is a lower bound for it. Its own record lists doubts.", "r²SCAN+rVV10": 2.53, "optB88-vdW": 2.25, "RPBE": 2.94}, {"member": "Ni*, 18 in the cell, or 15.6 a nm²", "note": "On the lowest proposed path DFT found no saddle, and its products relaxed straight back to the reactants. The path may rise further, so the barrier is a lower bound for it. Its own record lists doubts.", "r²SCAN+rVV10": -4.27, "optB88-vdW": -2.79, "RPBE": -1.8}, {"member": "Si*, 18 in the cell, or 15.6 a nm²", "note": "Its own record lists doubts.", "rev-vdW-DF2": 0.6, "r²SCAN+rVV10": 0.64, "optB88-vdW": 0.61, "RPBE": 1.61}]}]}